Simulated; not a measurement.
{"material": "I4/mcm Nb₅Ge₃(101) on C2/m TaSb₂(001)", "family": "joints between two conductors", "design": {"substrate": "TaSb2", "film": "Nb5Ge3", "fit": 1}, "method": "One abrupt interface between two stoichiometric slabs in vacuum, at 0 K, with the film strained to the substrate. Indices are on the axes of each space group's standard setting. Each crystal was relaxed beforehand in r²SCAN+rVV10 in VASP. The learned potential PET-MAD ranked its faces and endings, and with D3 chose the arrangement, and but for magnetic metals and some other magnets set the film's thinning and inner displacements and each slab's far face, which DFT holds as they are. r²SCAN+rVV10 in our DFT code (PAW, 480 eV, dipole correction) relaxed up to 6 Å on each side of the interface, and the same atoms of each slab alone, for up to three pairs of endings. The values are those of the pair with the highest work of separation less the cost of its two cuts, which is the potential's less what the bare slabs gain in DFT.", "check_against_measurements": {"summary": "The works were compared with published values for 30 pairs. The 6 pairs of solid elements, whose values rest on estimated surface energies, were 0.27 J/m² off (root mean square), but the 24 of a metal on a carbide, nitride or boride, mostly measured as liquid drops and then raised by 28% (the median by which the solid metals' calculated surface energies exceed their liquids' measured surface tensions), were 1.3 J/m² too high on average, and their differences hardly beat predicting none (1.15 against 1.26 J/m²). The work functions of 41 faces, nearly all of elements, were 0.31 eV off, and 0.11 eV too low on average. Works between other compounds, and the distance, are unchecked. About a fifth of the library was added after this comparison: most of its magnets, ordered alloys and semimetals, every crystal of over 24 atoms, and those with Pr, Nd or a noble gas.", "properties": {"work of separation": {"bar": "missed, with an error in a change of 1.18 J/m², against a bar of 0.45 and 1.44 for predicting no change", "least_change_taken_as_resolved": "1.45 J/m²"}, "contact potential": {"bar": "missed, with an error in a change of 0.41 eV, against a bar of 0.30 and 0.82 for predicting no change", "least_change_taken_as_resolved": "0.45 eV"}}}, "warnings": ["Nothing tests how far the two crystals would react in time, or whether this interface could be grown. Other faces, endings or oxygen contents can give very different values."], "caution": "Some of these results are doubtful; see the notes after them.", "substrate": {"formula": "TaSb2", "space_group": "C2/m", "lattice_lengths_A": [10.245, 3.672, 8.328], "face": "(001)", "cells_in_the_ending": 1, "outer_planes_before_relaxing": "Ta, Sb at 0.6 Å, Sb at 2.2 Å, Ta at 2.7 Å", "on_the_relaxed_bare_face": "each element's outermost atom lies at a depth of 0.0 Å for Sb and 0.1 Å for Ta", "bare_work_function_eV": 3.74}, "film": {"formula": "Nb5Ge3", "space_group": "I4/mcm", "lattice_lengths_A": [10.162, 10.162, 5.123], "face": "(101)", "cells_in_the_ending": 1, "outer_planes_before_relaxing": "Nb, Nb at 0.7 Å, NbGe at 1.2 Å, Nb₂Ge at 1.5 Å", "on_the_relaxed_bare_face": "each element's outermost atom lies at a depth of 0.0 Å for Nb and 0.7 Å for Ge", "note": "The lattice lengths are the unstrained crystal's, and the bare levels the strained film's.", "bare_work_function_eV": 3.76}, "fit": "1 cell of Nb₅Ge₃(101) on 3 of TaSb₂(001), with [11-1] along [1-30], in 56.4 Å² and 84 atoms; the film is strained by +0.8% and −3.2% in the plane and +1.4% along its normal", "values": {"work_of_separation_J_per_m2": 3.71, "shortest_distance_across_A": 2.57, "contact_potential_eV": 0.02}, "standard_errors": {}, "definitions": {"work_of_separation_J_per_m2": "The energy to part the interface into two relaxed slabs, with the film still strained.", "shortest_distance_across_A": "The shortest distance between an atom of the substrate and one of the film.", "contact_potential_eV": "The film's work function less the substrate's, on the bare faces that join."}, "search": ["the learned potential PET-MAD, with D3's dispersion, relaxed 126 placings of 9 pairs of endings, and has a work of separation of 3.96 J/m² for this one", "TaSb₂ ends, before relaxing and in one cell of its face, in Ta, Sb at 0.6 Å, Sb at 2.2 Å, Ta at 2.7 Å", "Nb₅Ge₃ ends, before relaxing and in one cell of its face, in Nb, Nb at 0.7 Å, NbGe at 1.2 Å, Nb₂Ge at 1.5 Å"], "other_endings": ["in the same DFT with Nb₅Ge₃ ending in NbGe, Nb₂Ge at 0.4 Å, Ge at 0.8 Å, Nb at 1.2 Å, which ranks 0.26 J/m² behind: contact potential +0.36 eV and work of separation 3.43 J/m², with a bare work function of 4.10 eV for Nb₅Ge₃ and Nb–Sb nearest across (its joined cell's furthest atom, of Ta, moved 0.46 Å)", "in the same DFT with Nb₅Ge₃ ending in Nb, NbGe at 0.5 Å, Nb₂Ge at 0.8 Å, Ge at 1.2 Å, which ranks 0.35 J/m² behind: contact potential +0.34 eV and work of separation 3.25 J/m², with a bare work function of 4.07 eV for Nb₅Ge₃ and Nb–Ta nearest across (its joined cell's furthest atom, of Nb, moved 0.48 Å)"], "bonding": "shortest distance across 2.57 Å (Ge–Ta, the film's atom first); contacts within 1.17 times their covalent radii and 0.7 Å of both atoms' shortest: Ge–Ta 5.3 per nm² at 2.57–2.94 Å, Nb–Sb 12.4 per nm² at 2.76–3.26 Å, Nb–Ta 16.0 per nm² at 2.82–3.26 Å", "structure": {"cell_A": [[5.508, 5.122, 0.0], [-5.508, 5.122, 0.0], [0.0, 0.0, 40.32]], "symbols": "Sb Sb Ta Sb Sb Ta Sb Sb Ta Sb Sb Ta Sb Sb Ta Sb Sb Ta Sb Sb Ta Sb Sb Ta Sb Sb Ta Sb Sb Ta Sb Sb Ta Sb Sb Ta Ge Nb Nb Ge Nb Ge Nb Nb Ge Nb Nb Ge Nb Ge Nb Nb Ge Nb Nb Ge Nb Ge Nb Nb Ge Nb Nb Ge Nb Ge Nb Nb Ge Nb Nb Ge Nb Ge Nb Nb Ge Nb Nb Ge Nb Ge Nb Nb", "substrate_atoms": 36, "positions_from_the_learned_potential_A": [[0.0, 5.59, 6.76], [1.84, 7.75, 7.42], [0.0, 6.78, 9.44], [0.0, 9.69, 9.95], [1.84, 7.47, 11.59], [0.0, 5.27, 12.15], [-0.0, 9.51, 14.13], [-0.0, 6.76, 14.63], [1.86, 5.85, 16.6], [-3.67, 3.65, 17.12], [0.17, 6.54, 18.82], [-0.03, 9.37, 19.39], [-3.67, 5.59, 6.76], [-1.84, 7.75, 7.42], [-3.67, 6.78, 9.44], [1.84, 4.57, 9.95], [-1.84, 7.47, 11.59], [-3.67, 5.27, 12.15], [1.84, 4.38, 14.13], [-3.67, 6.76, 14.63], [-1.83, 5.86, 16.61], [3.69, 3.65, 17.12], [-3.84, 6.5, 18.7], [1.87, 4.4, 19.27], [3.67, 5.59, 6.76], [-0.0, 2.63, 7.42], [3.67, 6.78, 9.44], [-1.83, 4.57, 9.95], [-0.0, 2.35, 11.59], [3.67, 5.27, 12.15], [-1.84, 4.38, 14.13], [3.67, 6.76, 14.63], [-0.03, 0.73, 16.61], [0.01, 3.67, 17.12], [3.76, 6.56, 18.91], [-1.83, 4.46, 19.23], [-0.16, 6.68, 33.56], [0.4, 9.32, 33.18], [-2.14, 4.99, 33.27], [3.38, 5.13, 33.32], [0.82, 4.31, 32.94], [1.31, 1.65, 32.77], [2.12, 7.36, 32.37], [-1.94, 7.89, 31.91], [-1.21, 3.34, 31.3], [-0.66, 0.7, 31.08], [-3.17, 5.06, 30.97], [2.37, 5.03, 30.95], [-0.19, 5.81, 30.78], [0.27, 8.45, 30.51], [1.12, 2.77, 30.18], [2.44, 7.3, 29.44], [-2.28, 6.74, 29.02], [3.75, 4.25, 28.79], [-4.28, 5.01, 28.64], [1.23, 5.02, 28.63], [-1.3, 4.24, 28.49], [-0.78, 1.6, 28.24], [-0.0, 7.29, 27.82], [1.34, 2.76, 27.14], [-3.38, 3.32, 26.72], [2.64, 5.8, 26.47], [-5.4, 5.05, 26.32], [0.11, 5.02, 26.32], [-2.42, 5.8, 26.17], [-1.88, 8.46, 25.92], [-1.12, 2.75, 25.5], [0.25, 7.28, 24.83], [1.01, 1.59, 24.42], [1.54, 4.24, 24.19], [4.49, 5.02, 23.96], [-0.99, 5.01, 24.01], [-3.52, 4.23, 23.86], [2.48, 6.69, 23.57], [-2.19, 7.29, 23.27], [-0.91, 2.74, 22.52], [-0.07, 8.47, 22.16], [0.4, 5.75, 21.79], [3.43, 5.08, 21.48], [-2.12, 4.99, 21.72], [-4.55, 5.79, 21.52], [1.45, 3.31, 21.63], [2.17, 7.83, 20.91], [-1.92, 7.39, 20.44]], "relaxed_positions_A": [[0.0, 5.59, 6.76], [1.84, 7.75, 7.42], [0.0, 6.78, 9.44], [0.0, 9.69, 9.95], [1.84, 7.47, 11.59], [0.0, 5.27, 12.15], [0.0, 9.51, 14.13], [0.0, 6.76, 14.63], [1.86, 5.85, 16.61], [-3.67, 3.68, 17.1], [0.18, 6.55, 18.84], [0.0, 9.37, 19.36], [-3.67, 5.59, 6.76], [-1.84, 7.75, 7.42], [-3.67, 6.78, 9.44], [1.84, 4.57, 9.95], [-1.84, 7.47, 11.59], [-3.67, 5.27, 12.15], [1.84, 4.38, 14.13], [-3.67, 6.76, 14.63], [-1.83, 5.87, 16.61], [3.68, 3.67, 17.11], [-3.81, 6.5, 18.68], [1.86, 4.33, 19.25], [3.67, 5.59, 6.76], [0.0, 2.63, 7.42], [3.67, 6.78, 9.44], [-1.83, 4.57, 9.95], [0.0, 2.35, 11.59], [3.67, 5.27, 12.15], [-1.84, 4.38, 14.13], [3.67, 6.76, 14.63], [-0.04, 0.72, 16.6], [-0.01, 3.68, 17.14], [3.72, 6.54, 18.87], [-1.84, 4.51, 19.22], [-0.15, 6.73, 33.58], [0.42, 9.37, 33.21], [-2.13, 5.03, 33.3], [3.39, 5.18, 33.34], [0.83, 4.35, 32.97], [1.32, 1.7, 32.79], [2.13, 7.4, 32.4], [-1.93, 7.94, 31.94], [-1.2, 3.39, 31.32], [-0.64, 0.74, 31.1], [-3.16, 5.11, 30.99], [2.38, 5.08, 30.97], [-0.17, 5.86, 30.8], [0.29, 8.5, 30.53], [1.13, 2.82, 30.2], [2.45, 7.34, 29.46], [-2.27, 6.78, 29.05], [3.76, 4.29, 28.81], [-4.27, 5.06, 28.66], [1.24, 5.07, 28.65], [-1.29, 4.29, 28.52], [-0.77, 1.65, 28.26], [0.01, 7.34, 27.84], [1.36, 2.8, 27.17], [-3.37, 3.37, 26.74], [2.65, 5.85, 26.49], [-5.38, 5.09, 26.34], [0.12, 5.06, 26.35], [-2.4, 5.85, 26.2], [-1.86, 8.5, 25.94], [-1.12, 2.8, 25.5], [0.28, 7.32, 24.87], [1.02, 1.63, 24.44], [1.56, 4.28, 24.21], [4.52, 5.05, 23.97], [-0.97, 5.06, 24.02], [-3.49, 4.28, 23.88], [2.52, 6.72, 23.59], [-2.17, 7.34, 23.28], [-0.89, 2.79, 22.54], [-0.04, 8.49, 22.17], [0.43, 5.78, 21.8], [3.42, 5.12, 21.47], [-2.11, 5.04, 21.72], [-4.55, 5.8, 21.52], [1.46, 3.33, 21.66], [2.25, 7.87, 20.99], [-1.91, 7.41, 20.46]], "largest_force_eV_per_A": 0.049}, "notes_on_the_results": {"warnings": ["TaSb₂ has few states at its Fermi level, which its faces, strain or doping can therefore move, and it's calculated without spin–orbit coupling."]}, "run_times": ["structure search with the learned potential PET-MAD and D3 (84 atoms): 333 s on 16 vCPUs (AMD EPYC).", "r²SCAN+rVV10 relaxation of a slab in our DFT code, 7 runs (36 to 84 atoms): 46 to 237 s each on 16 vCPUs (Intel Xeon).", "r²SCAN+rVV10 single point of a slab in our DFT code, 3 runs (84 atoms): 213 to 426 s each on 60 vCPUs (AMD EPYC, Intel Xeon).", "r²SCAN+rVV10 single point of a slab in our DFT code, 4 runs (36 to 48 atoms): 140 to 347 s each on 16 vCPUs (Intel Xeon)."]}